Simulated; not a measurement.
{"formula": "AgGaSnTe4", "space_group": "I-4", "property": "spin–orbit splittings at the band edges", "method": {"name": "r²SCAN with spin–orbit coupling", "program": "dft", "known_error": "In our tests on 11 semiconductors with no atom heavier than tellurium, r²SCAN's split-off energies were typically 5% under the measured ones (in Carrier and Wei, arXiv:cond-mat/0403409), while its gaps are usually too narrow, and its spin splittings have had only one test against measurement (Sakano et al., arXiv:1205.3005)."}, "notes": ["The bands, and so the gap, were made self-consistent with spin–orbit coupling, with no atom moved.", "Coordinates of k are in the reciprocal axes of the conventional cell.", "The remaining notes are on the crystal's structure and ground state.", "r²SCAN+rVV10 puts Cu's and Ag's filled d levels too high, so such a compound's gap is typically 0.6 to 1.1 eV too narrow, and can close.", "With spin–orbit coupling a gap in r²SCAN+rVV10 is usually too narrow, so it needn't be nearer the real one than the gap without."], "caution": "Some of these results are doubtful; see the notes after them.", "structure": {"cell": {"a": 6.221, "c": 11.883}, "sites": [["Ag", "2a", 0, 0, 0], ["Ga", "2c", 0, 0.5, 0.25], ["Sn", "2b", 0, 0, 0.5], ["Te", "8g", 0.2374, 0.2626, 0.6422]], "relaxed_in": "r²SCAN+rVV10", "starting_structure": "a guess, made by putting other elements into another crystal's structure, and relaxing or resizing it with learned potentials"}, "values": {"r²SCAN_gap_without_the_coupling_eV": 0.82, "r²SCAN_gap_with_the_coupling_eV": 0.59, "valence_top_at": "Γ", "conduction_bottom_at": "zone-boundary point k = (0, 0, 1)", "valence_spin_splitting_meV": 0, "valence_spin_splitting_coefficient_α_eV_Å": 0.19, "conduction_spin_splitting_meV": 0, "conduction_spin_splitting_coefficient_α_eV_Å": 0.13}, "ground_state": {"method": "r²SCAN+rVV10", "program": "dft", "energy_above_hull_meV_per_atom": 11, "magnetic_order": "none"}, "notes_on_the_results": {"notes": ["Without the coupling, the valence edge at Γ has three levels within 327 meV. With it, the second pair of levels there lies 206 meV lower than the first, and the third 868 meV lower. The closest fit to one threefold level has a split-off energy of 710 meV. That doesn't count as a value, since levels so far apart may be unrelated, and fit by chance.", "Without the coupling, the conduction edge isn't a threefold level that lies clear of the other bands, so it gets no split-off energy.", "Spins at the valence edge: the band's two branches lie within 1 meV of each other. Near Γ they part by 2αk, with a linear coefficient α of 0.19 eV Å across [0 0 1] and next to nothing along it. The two branches carry next to no spin.", "Spins at the conduction edge: the band's two branches lie within 1 meV of each other. Near the zone-boundary point k = (0, 0, 1) they part by 2αk, with a linear coefficient α of 0.13 eV Å across [0 0 1] and next to nothing along it. The spins turn the opposite way to k as k goes round the point, in Dresselhaus's pattern. Their component along any one axis makes up at most 50% of their squared length, with each direction of k weighted by its splitting squared. Rashba's pattern makes up 0% of the spins' squared length, with the same weights."]}, "run_times": {"this_property": ["r²SCAN single point, 2 runs (7 atoms): 8 s (36 k-points) and 17 s (200 k-points) on 4 vCPUs (AMD EPYC).", "r²SCAN single point with band energies, 2 runs (7 atoms, 5×5×5 k-mesh): 10 s (bands at 6 k-points) and 30 s (bands at 87 k-points) on 4 vCPUs (AMD EPYC).", "r²SCAN+SOC single point with band energies (7 atoms, 75 k-points, with a search for the band edges over many further k-points): 34 s on 16 vCPUs (AMD EPYC).", "Together these used 13 vCPU-minutes."]}}